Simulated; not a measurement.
{"series": "HfCpCl2* → HfCl2* + (Cp)* (Cp is cyclopentadienyl, C5H5), on the clean faces of conductors", "what_changes": "the face", "about": "These values are gathered from the members' own records, and the series may have further members that aren't given here. A pair of members is compared in the methods that have both. The methods disagree on it if two put it in opposite orders, each by more than any stated margin, and it's otherwise too close to tell if one is within that margin. Signs are counted likewise. A percentage is null where the mean size is within the margin. Agreement between methods doesn't show that they're right.", "quantities": [{"quantity": "the reaction's energy, in eV", "methods_and_checks": ["Plane-wave PAW DFT. rev-vdW-DF2 made the structures and vibrations, from starts that learned potentials proposed, and r²SCAN+rVV10, optB88-vdW and RPBE are single points on those structures. optB88-vdW is close kin to rev-vdW-DF2, so their agreement shows little, and RPBE has no dispersion, so it binds large fragments too weakly. A star marks what is adsorbed. Each fragment is alone in its cell on a clean face, where a film that grows is crowded and rough. Energies are electronic, with no zero-point energy unless they say so. Against 9 binding energies of H, O and small molecules on Ru, Rh and Ir, derived from measurements, the mean absolute error was 0.33 eV (29% of the mean size) in rev-vdW-DF2, 0.49 (43%) in r²SCAN+rVV10, 0.33 (29%) in optB88-vdW and 0.29 (25%) in RPBE. In rev-vdW-DF2, all of them were too strong. RPBE's error is mostly that of NH₃ and two alkanes, which it binds too weakly or not at all. In rev-vdW-DF2, 7 differences between them of over 0.2 eV (0.61 on average) were 25% off, and 100% had the right sign. So rev-vdW-DF2 missed our pass mark (0.2 eV and 25%, with differences under 50% off and 85% right in sign). Trends between faces are barely tested. No measured case had a halogen, a precursor or a large ligand, or was on Mo or a compound. In all 26 whole reactions that were checked against tabulated enthalpies (of metal halides, carbonyls and RuO₄), all four methods put the way from the gaseous precursor to the film too far uphill, by a mean 1.6 to 1.9 eV a molecule (47% to 57% of the mean size). Their spread doesn't show this error, and how it's shared among the steps is unknown."], "members": [{"member": "HfN(100)", "rev-vdW-DF2": 0.35, "r²SCAN+rVV10": 0.29, "optB88-vdW": 0.25, "RPBE": 0.53}, {"member": "HfSi(210)", "rev-vdW-DF2": 0.82, "r²SCAN+rVV10": 1.03, "optB88-vdW": 0.84, "RPBE": 0.93}], "agreement": {"margin": 0.05, "all methods but RPBE": {"on_each_member's_sign": {"agree": 2, "disagree": 0}, "on_each_pair's_order": {"agree": 1, "disagree": 0}}, "all methods": {"on_each_member's_sign": {"agree": 2, "disagree": 0}, "on_each_pair's_order": {"agree": 1, "disagree": 0}}, "r²SCAN+rVV10 against rev-vdW-DF2": {"on_each_member's_sign": {"agree": 2, "disagree": 0}, "on_each_pair's_order": {"agree": 1, "disagree": 0}, "mean_difference": 0.075, "mean_absolute_difference_as_percent_of_the_mean_size": 23.1, "mean_absolute_difference_in_changes_between_members_as_percent_of_their_mean_size": 57.4}, "optB88-vdW against rev-vdW-DF2": {"on_each_member's_sign": {"agree": 2, "disagree": 0}, "on_each_pair's_order": {"agree": 1, "disagree": 0}, "mean_difference": -0.04, "mean_absolute_difference_as_percent_of_the_mean_size": 10.3, "mean_absolute_difference_in_changes_between_members_as_percent_of_their_mean_size": 25.5}, "RPBE against rev-vdW-DF2": {"on_each_member's_sign": {"agree": 2, "disagree": 0}, "on_each_pair's_order": {"agree": 1, "disagree": 0}, "mean_difference": 0.145, "mean_absolute_difference_as_percent_of_the_mean_size": 24.8, "mean_absolute_difference_in_changes_between_members_as_percent_of_their_mean_size": 14.9}}}, {"quantity": "the barrier, as the rise from the reactants to the highest of them, the top and the products, in eV", "methods_and_checks": ["Plane-wave PAW DFT. rev-vdW-DF2 made the structures and vibrations, from starts that learned potentials proposed, and r²SCAN+rVV10, optB88-vdW and RPBE are single points on those structures. optB88-vdW is close kin to rev-vdW-DF2, so their agreement shows little, and RPBE has no dispersion, so it binds large fragments too weakly. A star marks what is adsorbed. Each fragment is alone in its cell on a clean face, where a film that grows is crowded and rough. Energies are electronic, with no zero-point energy unless they say so. Against 15 barriers of small molecules on Ru, Rh, Ir and NiAl, derived from measurements (three are those of functionals that match molecular beams, one of them RPBE), the mean absolute error was 0.41 eV (46% of the mean size) in rev-vdW-DF2, 0.50 (55%) in r²SCAN+rVV10, 0.35 (39%) in optB88-vdW and 0.16 (18%) in RPBE. On average rev-vdW-DF2 put the 7 from the gas 0.56 eV (77%) too low, the 5 splittings on the surface 0.29 eV (31%) too low and the 3 recombinations 0.28 eV (22%) too high. In rev-vdW-DF2, 29 differences between them of over 0.2 eV (0.87 on average) were 58% off, and 86% had the right sign. So rev-vdW-DF2 missed our pass mark (0.2 eV and 25%, with differences under 50% off and 85% right in sign). RPBE met it. Trends between faces are barely tested. No measured case had a halogen, a precursor or a large ligand, or was on Mo or a silicide. In all 26 whole reactions that were checked against tabulated enthalpies (of metal halides, carbonyls and RuO₄), all four methods put the way from the gaseous precursor to the film too far uphill, by a mean 1.6 to 1.9 eV a molecule (47% to 57% of the mean size). Their spread doesn't show this error, and how it's shared among the steps is unknown."], "members": [{"member": "HfN(100)", "rev-vdW-DF2": 1.34, "r²SCAN+rVV10": 1.34, "optB88-vdW": 1.24, "RPBE": 1.44}, {"member": "HfSi(210)", "rev-vdW-DF2": 1.42, "r²SCAN+rVV10": 1.61, "optB88-vdW": 1.39, "RPBE": 1.54}], "agreement": {"margin": 0.05, "all methods but RPBE": {"on_each_member's_sign": {"agree": 2, "disagree": 0}, "on_each_pair's_order": {"agree": 1, "disagree": 0}}, "all methods": {"on_each_member's_sign": {"agree": 2, "disagree": 0}, "on_each_pair's_order": {"agree": 1, "disagree": 0}}, "r²SCAN+rVV10 against rev-vdW-DF2": {"on_each_member's_sign": {"agree": 2, "disagree": 0}, "on_each_pair's_order": {"agree": 1, "disagree": 0}, "mean_difference": 0.095, "mean_absolute_difference_as_percent_of_the_mean_size": 6.9, "mean_absolute_difference_in_changes_between_members_as_percent_of_their_mean_size": 237.5}, "optB88-vdW against rev-vdW-DF2": {"on_each_member's_sign": {"agree": 2, "disagree": 0}, "on_each_pair's_order": {"agree": 1, "disagree": 0}, "mean_difference": -0.065, "mean_absolute_difference_as_percent_of_the_mean_size": 4.7, "mean_absolute_difference_in_changes_between_members_as_percent_of_their_mean_size": 87.5}, "RPBE against rev-vdW-DF2": {"on_each_member's_sign": {"agree": 2, "disagree": 0}, "on_each_pair's_order": {"agree": 1, "disagree": 0}, "mean_difference": 0.11, "mean_absolute_difference_as_percent_of_the_mean_size": 8.0, "mean_absolute_difference_in_changes_between_members_as_percent_of_their_mean_size": 25.0}}}]}